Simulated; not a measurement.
{"formula": "CdP2", "space_group": "P4_32_12", "property": "cell", "units": {"volume": "Å³ per atom", "a": "Å", "c": "Å"}, "notes": ["A calculated cell leaves out zero-point and thermal expansion, unless its method names them.", "The starting structure is a calculated one from the Materials Project, with 24 atoms in the primitive cell.", "A method without structure_from relaxed the crystal itself. Its time sums all of its runs on this crystal, with any search of magnetic orders. A method with structure_from starts from that ground state, whose runs its time leaves out, and so does one with relaxed_again_from, which then relaxes the crystal by its own method. Runs on elements and free atoms, which many crystals share, are mostly left out too. Machines differ, so like runs' times can differ severalfold. K-points are counted before symmetry."], "calculated": {"the local density approximation": [{"method": "LDA", "program": "dft", "values": {"volume": 22.13, "a": 5.22, "c": 19.492}, "vCPU_hours": 0.26, "longest_run": "LDA single point with band energies (24 atoms, 18 k-points, bands at 25 k-points): 49 s on 4 vCPUs (AMD EPYC)"}], "GGAs": [{"method": "BLYP", "program": "dft", "values": {"volume": 25.43, "a": 5.481, "c": 20.316}, "vCPU_hours": 0.34, "longest_run": "BLYP relaxation (24 atoms, 18 k-points, 6 steps): 70 s on 4 vCPUs (AMD EPYC)"}, {"method": "PBE", "program": "dft", "values": {"volume": 23.91, "a": 5.36, "c": 19.971}, "vCPU_hours": 0.29, "longest_run": "PBE single point with band energies (24 atoms, 18 k-points, bands at 24 k-points): 54 s on 4 vCPUs (AMD EPYC)"}, {"method": "PBEsol", "program": "dft", "values": {"volume": 22.8, "a": 5.273, "c": 19.685}, "vCPU_hours": 0.26, "longest_run": "PBEsol single point with band energies (24 atoms, 18 k-points, bands at 25 k-points): 51 s on 4 vCPUs (AMD EPYC)"}, {"method": "revPBE", "program": "dft", "values": {"volume": 24.53, "a": 5.409, "c": 20.122}, "vCPU_hours": 0.44, "longest_run": "revPBE single point with band energies (24 atoms, 18 k-points, bands at 22 k-points): 53 s on 4 vCPUs (AMD EPYC)"}, {"method": "RPBE", "program": "dft", "values": {"volume": 24.77, "a": 5.429, "c": 20.174}, "vCPU_hours": 0.64, "longest_run": "RPBE relaxation (24 atoms, 18 k-points, 6 steps): 71 s on 4 vCPUs (AMD EPYC)"}], "GGAs with dispersion forces": [{"method": "PBE+D3", "program": "dft", "values": {"volume": 22.91, "a": 5.274, "c": 19.767}, "vCPU_hours": 0.25, "longest_run": "PBE+D3 relaxation (24 atoms, 18 k-points, 6 steps): 52 s on 4 vCPUs (AMD EPYC)"}, {"method": "revPBE+D3", "program": "dft", "values": {"volume": 22.5, "a": 5.231, "c": 19.737}, "vCPU_hours": 0.19, "longest_run": "revPBE+D3 relaxation (24 atoms, 18 k-points, 5 steps): 50 s on 4 vCPUs (AMD EPYC)"}], "meta-GGAs": [{"method": "r²SCAN", "program": "dft", "values": {"volume": 23.38, "a": 5.318, "c": 19.835}, "vCPU_hours": 0.39, "longest_run": "r²SCAN relaxation (24 atoms, 18 k-points, 5 steps): 62 s on 4 vCPUs (AMD EPYC)"}, {"method": "r²SCAN+D3", "program": "dft", "values": {"volume": 22.97, "a": 5.284, "c": 19.742}, "vCPU_hours": 0.39, "longest_run": "r²SCAN+D3 relaxation (24 atoms, 18 k-points, 5 steps): 87 s on 4 vCPUs (AMD EPYC)"}, {"method": "r²SCAN+D4", "program": "dft", "values": {"volume": 23.07, "a": 5.293, "c": 19.765}, "vCPU_hours": 0.39, "longest_run": "r²SCAN+D4 relaxation (24 atoms, 18 k-points, 5 steps): 72 s on 4 vCPUs (AMD EPYC)"}, {"method": "r²SCAN+rVV10", "program": "dft", "values": {"volume": 23.07, "a": 5.29, "c": 19.788}, "vCPU_hours": 0.65, "longest_run": "r²SCAN+rVV10 single point (24 atoms, 18 k-points, spin-polarised): 72 s on 4 vCPUs (AMD EPYC)"}], "hybrid functionals": [{"method": "B3LYP", "program": "dft", "values": {"volume": 24.53, "a": 5.41, "c": 20.119}, "vCPU_hours": 3.2, "longest_run": "B3LYP relaxation (24 atoms, 16 k-points, 5 steps): 5.2 min on 16 vCPUs (AMD EPYC)"}, {"method": "HSE06", "program": "dft", "values": {"volume": 23.45, "a": 5.323, "c": 19.86}, "vCPU_hours": 2.1, "longest_run": "HSE06 relaxation (24 atoms, 16 k-points, 4 steps): 4.4 min on 16 vCPUs (AMD EPYC)"}, {"method": "HSE06+D3", "program": "dft", "values": {"volume": 22.43, "a": 5.234, "c": 19.645}, "vCPU_hours": 3.0, "longest_run": "HSE06+D3 relaxation (24 atoms, 16 k-points, 5 steps): 5.8 min on 16 vCPUs (AMD EPYC)"}, {"method": "HSEsol", "program": "dft", "values": {"volume": 22.73, "a": 5.266, "c": 19.669}, "vCPU_hours": 3.4, "longest_run": "HSEsol relaxation (24 atoms, 16 k-points, 4 steps): 7.9 min on 16 vCPUs (AMD EPYC)"}, {"method": "PBE0", "program": "dft", "values": {"volume": 23.38, "a": 5.318, "c": 19.842}, "vCPU_hours": 2.0, "longest_run": "PBE0 relaxation (24 atoms, 16 k-points, 4 steps): 3.6 min on 16 vCPUs (AMD EPYC)"}, {"method": "r²SCAN0", "program": "dft", "values": {"volume": 23.15, "a": 5.3, "c": 19.778}, "vCPU_hours": 2.3, "longest_run": "r²SCAN0 relaxation (24 atoms, 16 k-points, 4 steps): 4.2 min on 16 vCPUs (AMD EPYC)"}, {"method": "r²SCANh", "program": "dft", "values": {"volume": 23.27, "a": 5.309, "c": 19.816}, "vCPU_hours": 3.3, "longest_run": "r²SCANh relaxation (24 atoms, 16 k-points, 4 steps): 7.4 min on 16 vCPUs (AMD EPYC)"}]}}